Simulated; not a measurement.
{"reaction": "Zn(OtBu)2 → Zn(OH)(OtBu) + Me2C=CH2", "what": "Loss of an alkene from OtBu in bis(tert-butoxo)zinc, in the gas", "ligands": {"OtBu": "tert-butoxo", "OH": "hydroxo"}, "about": "Each species is calculated as one uncharged molecule in vacuum, in its lowest form found, whatever its form in a real solid, liquid or vapour. Molecules are chosen to fill series, and some have never been made.", "series": ["Loss of an alkene from OtBu in M(OtBu)2, in the gas", "Loss of an alkene from X in ZnX2, in the gas", "Loss of an alkene from OtBu in Zn(OtBu)Z, in the gas"], "method": {"program": "The DFT code, in Gaussian basis sets, with all electrons and scalar relativity (X2C).", "structures": "Shapes, conformers and spins were searched with the learned potential OrbMol-v2. The lowest few of each spin were then relaxed in PBE0-D3(BJ), which also gave the harmonic vibrations. That used x2c-TZVPPall on C and H, and the energies' basis on other atoms.", "energies": "Single points on those structures, each with a search for lower electronic states, in x2c-TZVPPall (quadruple zeta from K on) with added diffuse functions, and with no counterpoise correction. Open shells are unrestricted, and so is a singlet where that lowers it. Each species has the spin that is lowest in ωB97M-V, which is the main method. ωB97M(2) is a double hybrid.", "CCSD(T)": "On restricted Hartree–Fock orbitals, in x2c-TZVPPall, plus MP2's change on going to x2c-QZVPPall with added diffuse functions. Hf to Hg instead have cc-pwCVTZ-PP and cc-pwCVQZ-PP, with core potentials. The valence is correlated, with any shells just under it, and the rest is frozen. It isn't extrapolated to a complete basis.", "thermal_terms": "An ideal gas at 1 bar, of rigid rotors with PBE0-D3(BJ)'s unscaled harmonic vibrations. The entropy of modes under about 100 cm⁻¹ is damped by Grimme's formula. Only one conformer counts, so entropies and free energies of floppy molecules are rough. All the methods share these terms, and the spin–orbit shift.", "charges_and_bond_orders": "Intrinsic charges and spin populations come from the DFT code's own form of intrinsic atomic orbitals, and bond orders are Wiberg–Mayer indices in similar orbitals.", "spin_orbit_coupling": "Only degenerate radicals' first-order lowering is counted, from their PBE0 orbitals, or for a free atom from the DFT code's built-in PBE atom."}, "check_against_measurements": "This kind of step is unchecked, as the check had no such case. On 16 measured enthalpies of reductive elimination (of H2, CH4, SiH4 or a halogen, mostly from groups 13 and 14), ωB97M-V is off by a mean of 11 kJ/mol (3.7%), and passes the marks that were set beforehand.", "check_of_the_search": "Of 139 random reactions that were searched again, with 2.5 times the effort and other random starts, 0 of 263 species and 2 of 32 saddles came out over 4 kJ/mol lower. The largest fall in a barrier was 41 kJ/mol (13%). The reaction enthalpies moved by a mean of 0.1 kJ/mol (0.04%). That leaves out 1 whose repeat hadn't ended.", "products_less_reactants": {"enthalpy_at_298_K_kJ_per_mol": {"ωB97M-V": 59.3, "PBE0-D3(BJ)": 64.0, "r²SCAN-D4": 63.6, "ωB97M(2)": 63.2, "CCSD(T)": 63.7}, "agreement": "The 5 values agree on its sign. They span 5 kJ/mol, or 8% of ωB97M-V's.", "its_parts_kJ_per_mol": {"ωB97M-V electronic energy": 68.2, "spin–orbit shift": 0.0, "PBE0-D3(BJ) zero-point energy": -11.4, "heating to 298 K": 2.5}, "PBE0-D3(BJ)_entropy_at_298_K_J_per_mol_K": 192, "ωB97M-V_Gibbs_energy_at_1_bar_kJ_per_mol": {"298 K": 2, "500 K": -39, "700 K": -80}, "D3(BJ)_dispersion's_part_of_PBE0's_value_kJ_per_mol": 13.3}, "barrier": {"path": "One step, in the reactant's spin, in which a hydrogen moves from the alkyl group's second carbon to the ligand's donor atom, whose bond to that group breaks. No other mechanism was searched, and one may be faster.", "search": "It's the lowest found in 40 tries with the learned potential OrbMol-v2, refined in PBE0-D3(BJ). Only the potential's own saddle, which lies close by, was followed downhill to both sides.", "check_against_measurements": "This kind of step is unchecked, as the check had no such case. A check on 9 measured activation energies (of β-hydride elimination from alkyls of B, Al and Ga, and of the decay of SiH4, Si2H6 and GeH4) missed its marks, as only 5 gave a saddle in PBE0. With ωB97M-V added for such saddles, 9 of the same cases give one, and ωB97M-V is off by a mean of 10 kJ/mol (6.3%), and most on Si2H6, whose saddle lies under its products. Its changes between like molecules are 83% off, and too few are clear for a verdict.", "from_the_separate_reactants_to_the_saddle_without_tunnelling": {"enthalpy_at_298_K_kJ_per_mol": {"ωB97M-V": 249.5, "PBE0-D3(BJ)": 241.0, "r²SCAN-D4": 225.3, "ωB97M(2)": 248.9, "CCSD(T)": 255.4}, "agreement": "The 5 values agree on its sign. They span 30 kJ/mol, or 12% of ωB97M-V's.", "its_parts_kJ_per_mol": {"ωB97M-V electronic energy": 268.6, "spin–orbit shift": 0.0, "PBE0-D3(BJ) zero-point energy": -20.1, "heating to 298 K": 1.0}, "PBE0-D3(BJ)_entropy_at_298_K_J_per_mol_K": 18, "ωB97M-V_Gibbs_energy_at_1_bar_kJ_per_mol": {"298 K": 244, "500 K": 241, "700 K": 237}, "D3(BJ)_dispersion's_part_of_PBE0's_value_kJ_per_mol": 1.2}, "saddle_in_PBE0-D3(BJ)": {"imaginary_wavenumber_cm⁻¹": 1802, "breaking": [{"bond": "C–H", "length_Å": 1.349, "order": 0.44}, {"bond": "O–C", "length_Å": 1.951, "order": 0.41}], "forming": [{"bond": "O–H", "length_Å": 1.273, "order": 0.36}], "moving_hydrogen's_intrinsic_charge_e": 0.33, "centre's_intrinsic_charge_e": 1.38, "atoms_Å": "Zn 0.000 0.000 0.000; C -1.093 -0.003 -2.996; C -1.195 1.274 -2.168; C 0.000 2.177 -2.455; C -2.491 2.005 -2.497; O -1.249 0.967 -0.791; H -0.158 -0.530 -2.774; H -1.925 -0.669 -2.762; H -1.105 0.207 -4.068; H -0.050 3.072 -1.833; H 0.037 2.482 -3.503; H 0.936 1.654 -2.227; H -3.345 1.364 -2.276; H -2.574 2.905 -1.887; H -2.530 2.290 -3.551; C 2.660 -2.827 1.167; C 3.046 -1.575 0.618; C 3.238 -1.450 -0.857; C 3.745 -0.576 1.475; O 1.208 -0.957 0.833; H 1.491 -2.154 1.162; H 2.961 -3.045 2.185; H 2.602 -3.675 0.494; H 4.252 -1.789 -1.097; H 3.139 -0.420 -1.199; H 2.537 -2.084 -1.399; H 3.630 0.438 1.096; H 4.813 -0.822 1.480; H 3.381 -0.621 2.499"}}, "rates": {"method": "Transition-state theory for this one path, with no tunnelling or recrossing. It's capped where the step or its reverse would outrun the collisions of hard spheres 5 Å across. It's the forward rate alone, in the high-pressure limit, so a small molecule at a reactor's pressure can be far slower, and a surface far faster. The rates aren't checked against measurements, and an error of 10 kJ/mol changes one 8-fold at 300 °C. The methods share their entropies, whose error can be tenfold too, and isn't in the spread.", "200 °C": {"log10_of_the_rate_per_s": {"ωB97M-V": -13.6, "PBE0-D3(BJ)": -12.7, "r²SCAN-D4": -10.9, "ωB97M(2)": -13.6, "CCSD(T)": -14.3}, "spread_across_methods_in_powers_of_ten": 3.3, "in_ωB97M-V": {"set_by": "the saddle", "ΔH_kJ_per_mol": 250, "log10_of_the_prefactor_of_exp(−ΔH/RT)_per_s": 14.0}}, "300 °C": {"log10_of_the_rate_per_s": {"ωB97M-V": -8.7, "PBE0-D3(BJ)": -7.9, "r²SCAN-D4": -6.5, "ωB97M(2)": -8.7, "CCSD(T)": -9.3}, "spread_across_methods_in_powers_of_ten": 2.7, "in_ωB97M-V": {"set_by": "the saddle", "ΔH_kJ_per_mol": 250, "log10_of_the_prefactor_of_exp(−ΔH/RT)_per_s": 14.1}}, "400 °C": {"log10_of_the_rate_per_s": {"ωB97M-V": -5.3, "PBE0-D3(BJ)": -4.6, "r²SCAN-D4": -3.4, "ωB97M(2)": -5.2, "CCSD(T)": -5.7}, "spread_across_methods_in_powers_of_ten": 2.3, "in_ωB97M-V": {"set_by": "the saddle", "ΔH_kJ_per_mol": 250, "log10_of_the_prefactor_of_exp(−ΔH/RT)_per_s": 14.2}}}, "species": [{"species": "Zn(OtBu)2", "name": "bis(tert-butoxo)zinc", "formula": "C8H18O2Zn", "spin": "singlet", "starts_relaxed": {"by the learned potential": 32, "by DFT, until clearly higher": 3}, "in_PBE0-D3(BJ)": {"bonds_to_the_centre": [{"ligand": "OtBu", "count": 2, "distances_Å": {"Zn–O": 1.758}, "bond_order": 0.48, "relaxed_force_constant_N_per_m": 356, "ligand's_intrinsic_charge_e": -0.7}], "angles_degrees": {"O–Zn–O": [174]}, "centre's_charge_e": {"intrinsic": 1.41, "Bader": 1.21}, "dipole_moment_D": 1.52, "highest_filled_level_eV": -7.35, "orbital_gap_eV": 6.67, "zero_point_energy_kJ_per_mol": 657.6, "entropy_at_298_K_J_per_mol_K": 511, "strongest_harmonic_infrared_bands_[cm⁻¹,km/mol]": [[1008, 219], [1218, 210], [3026, 109], [3102, 165], [3136, 160]], "atoms_Å": "Zn 0.000 0.000 0.000; C -1.136 -0.197 -2.997; C -1.687 0.854 -2.041; C -0.947 2.173 -2.230; C -3.178 1.049 -2.281; O -1.558 0.413 -0.703; H -0.060 -0.334 -2.838; H -1.633 -1.154 -2.830; H -1.278 0.091 -4.041; H -1.316 2.915 -1.520; H -1.075 2.566 -3.241; H 0.126 2.039 -2.061; H -3.706 0.108 -2.125; H -3.574 1.784 -1.579; H -3.372 1.396 -3.298; C 1.316 -2.709 1.211; C 2.187 -1.559 0.722; C 2.577 -1.780 -0.735; C 3.436 -1.444 1.585; O 1.497 -0.332 0.861; H 0.416 -2.799 0.592; H 1.005 -2.532 2.242; H 1.844 -3.664 1.166; H 3.166 -2.691 -0.863; H 3.162 -0.934 -1.099; H 1.682 -1.876 -1.361; H 4.048 -0.607 1.245; H 4.035 -2.356 1.539; H 3.155 -1.262 2.623"}}, {"species": "Zn(OH)(OtBu)", "name": "(tert-butoxo)(hydroxo)zinc", "formula": "C4H10O2Zn", "spin": "singlet", "starts_relaxed": {"by the learned potential": 32, "by DFT, until clearly higher": 1}, "in_PBE0-D3(BJ)": {"bonds_to_the_centre": [{"ligand": "OH", "count": 1, "distances_Å": {"Zn–O": 1.756}, "bond_order": 0.51, "relaxed_force_constant_N_per_m": 372, "ligand's_intrinsic_charge_e": -0.71}, {"ligand": "OtBu", "count": 1, "distances_Å": {"Zn–O": 1.756}, "bond_order": 0.48, "relaxed_force_constant_N_per_m": 359, "ligand's_intrinsic_charge_e": -0.7}], "angles_degrees": {"O–Zn–O": [174]}, "centre's_charge_e": {"intrinsic": 1.42, "Bader": 1.22}, "dipole_moment_D": 1.69, "highest_filled_level_eV": -7.49, "orbital_gap_eV": 6.51, "zero_point_energy_kJ_per_mol": 362.9, "entropy_at_298_K_J_per_mol_K": 414, "strongest_harmonic_infrared_bands_[cm⁻¹,km/mol]": [[105, 86], [727, 79], [798, 77], [1005, 114], [1225, 121]], "atoms_Å": "Zn 0.000 0.000 0.000; O -1.039 1.381 -0.313; H -1.189 1.946 0.444; C 3.049 -0.637 0.966; C 2.307 -1.564 0.010; C 2.693 -3.012 0.279; C 2.626 -1.194 -1.433; O 0.912 -1.481 0.239; H 2.788 -0.876 1.998; H 4.132 -0.725 0.852; H 2.780 0.407 0.775; H 2.441 -3.280 1.306; H 3.763 -3.170 0.128; H 2.143 -3.674 -0.392; H 3.691 -1.305 -1.652; H 2.064 -1.832 -2.117; H 2.356 -0.151 -1.632"}}, {"species": "Me2C=CH2", "name": "isobutene", "formula": "C4H8", "smiles": "C=C(C)C", "spin": "singlet"}], "run_times": ["search over shapes, conformers and spins, with the learned potential OrbMol-v2, 3 runs (12 to 29 atoms): 18 to 130 s each on 4 vCPUs (AMD EPYC, Intel Xeon).", "PBE0-D3(BJ) relaxations and vibrations, in the DFT code (29 atoms): 481 s on 16 vCPUs (AMD EPYC).", "single points in four functionals, with PBE0's charges and bond orders, in the DFT code, 2 runs (29 atoms): 158 to 161 s each on 16 vCPUs (AMD EPYC).", "PBE0-D3(BJ) relaxations and vibrations, in the DFT code (17 atoms): 128 s on 8 vCPUs (AMD EPYC).", "single points in four functionals, with PBE0's charges and bond orders, in the DFT code (17 atoms): 113 s on 8 vCPUs (AMD EPYC).", "PBE0-D3(BJ) relaxations and vibrations, in the DFT code (12 atoms): 16 s on 4 vCPUs (AMD EPYC).", "single points in four functionals, with PBE0's charges and bond orders, in the DFT code (12 atoms): 53 s on 4 vCPUs (AMD EPYC).", "CCSD(T) in a triple-zeta basis, and MP2 in a quadruple-zeta one, in the DFT code, 2 runs (29 atoms): 34 to 35 s each on one H200.", "CCSD(T) in a triple-zeta basis, and MP2 in a quadruple-zeta one, in the DFT code (17 atoms): 445 s on 16 vCPUs (AMD EPYC).", "CCSD(T) in a triple-zeta basis, and MP2 in a quadruple-zeta one, in the DFT code (12 atoms): 16 s on 8 vCPUs (AMD EPYC).", "search for the saddle point, with the learned potential OrbMol-v2 (29 atoms): 687 s on 4 vCPUs (AMD EPYC).", "PBE0-D3(BJ) saddle search and vibrations, in the DFT code (29 atoms): 128 s on 16 vCPUs (AMD EPYC)."]}